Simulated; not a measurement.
{"formula": "Sc5Ga2", "space_group": "Ibam", "property": "electric field gradients and quadrupole couplings", "method": {"name": "r²SCAN", "program": "dft", "known_error": "In our tests on 74 crystals, none a known magnet or with a U, 83 quadrupole couplings lay typically 10% from the measured ones, but small ones can be far off, and in four salts with nearly degenerate d orbitals Fe's Mössbauer splittings were mostly 1.6 to 3 times too large."}, "notes": ["The gradients are for atoms at rest. Vzz is the tensor's principal value of largest size. A coupling is the size of eQVzz/h, for the isotope's tabulated quadrupole moment Q (Stone, IAEA, INDC(NDS)-0833, 2021). A site's number counts its element's sites in the structure's order.", "The gradients are those of the magnetic state, whose order, uneven filling of the orbitals or slight distortion can give a site a gradient or an asymmetry that the structure's symmetry forbids. Where it makes a site's atoms differ, the largest is given. An NQR line leaves out the hyperfine field of that order, which would split it."], "caution": "Some of these results are doubtful; see the notes after them.", "values": {"sites": {"Sc1": {"Vzz_1e21_V_per_m2": -0.77, "asymmetry": 0.79, "isotope": "45Sc", "quadrupole_coupling_size_MHz": 4.09, "highest_NQR_line_MHz": 0.818}, "Sc2": {"Vzz_1e21_V_per_m2": 1.66, "asymmetry": 0.4, "isotope": "45Sc", "quadrupole_coupling_size_MHz": 8.84, "highest_NQR_line_MHz": 1.86}, "Sc3": {"Vzz_1e21_V_per_m2": -1.7, "asymmetry": 0.57, "isotope": "45Sc", "quadrupole_coupling_size_MHz": 9.05, "highest_NQR_line_MHz": 1.87}, "Ga": {"Vzz_1e21_V_per_m2": 1.82, "asymmetry": 0.42, "Vzz_axis": "at 84° to its shortest bond (to Sc)", "isotope": "69Ga", "quadrupole_coupling_size_MHz": 7.54, "highest_NQR_line_MHz": 3.88}}}, "structure": {"cell": {"a": 7.325, "b": 13.664, "c": 5.995}, "sites": [["Sc", "4a", 0, 0, 0.25], ["Sc", "8g", 0, 0.2305, 0.25], ["Sc", "8j", 0.1532, 0.416, 0], ["Ga", "8j", 0.227, 0.6246, 0]], "relaxed_in": "r²SCAN", "starting_structure": "a calculated one from the Alexandria database"}, "ground_state": {"method": "r²SCAN", "program": "dft", "energy_above_hull_meV_per_atom": 66, "magnetic_order": "ferromagnetic", "kind_of_order_is_decided_in_this_method": false}, "notes_on_the_results": {"notes": ["By Löwdin's projections, Ga's p orbital along the axis of Vzz holds 1.00 electrons, and the two across it 1.04 each on average. These counts move charge from anions to cations, so they compare only between sites with like neighbours, and to about 0.03 electron. In our tests an imbalance of under 0.2 electron followed the gradient poorly.", "At Sc1, Sc2 and Sc3, a coarser mesh of k-points may change the gradient by up to a quarter, or by 0.04 × 10²¹ V/m² where it is small.", "The remaining notes are on the crystal's structure and ground state.", "The magnetic order is undecided, since the lowest states are too close to rank with confidence. DFT often gives a metal weak moments that the real one lacks, so this one's may not be real."]}, "run_times": {"this_property": ["r²SCAN single point with electric field gradients, 2 runs (14 atoms, spin-polarised): 56 s (320 k-points) and 98 s (768 k-points) on 16 vCPUs (AMD EPYC).", "r²SCAN single point (14 atoms, 320 k-points, spin-polarised): 1.8 min on 16 vCPUs (AMD EPYC).", "Together these used 70 vCPU-minutes."]}}